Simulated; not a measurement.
{"formula": "Bi2In3S7", "space_group": "Cmc2_1", "property": "relaxed structure and formation energy", "method": {"name": "r²SCAN+rVV10", "program": "dft"}, "notes": ["The values with spin–orbit coupling rest on a further run, with no atom moved. All the others leave it out. In our tests on four compounds of Pb, formation energies lay 0.12 eV per atom below measured enthalpies on average without the coupling, and 0.03 below with it.", "The hull is built from a list of measured and predicted phases of these elements, in the same method. Most of those were relaxed by a learned potential and then loosely by DFT, which in a few left the potential's cell as it was.", "Without spin–orbit coupling, which lowers free atoms of Tl, Pb, Bi and Po, the cohesive energy is too high.", "The states at the Fermi level are averaged over about 0.1 eV.", "A label such as In1 counts that element's sites, in the structure's order.", "The formation energy is relative to rhombohedral Bi, fcc In and orthorhombic S₈.", "Our list of phases has no other structure of this formula, so none was compared."], "values": {"formation_energy_eV_per_atom": -0.523, "energy_above_hull_meV_per_atom": 124, "cohesive_energy_eV_per_atom": 3.4, "band_gap_eV": 0.0, "states_at_fermi_level_per_eV_per_atom": 0.29, "unenhanced_sommerfeld_coefficient_mJ_per_K2_per_mol_of_atoms": 0.69, "density_g_per_cm3": 5.57, "volume_Å3_per_atom": 24.52, "magnetic_order": "none", "formation_energy_with_spin_orbit_eV_per_atom": -0.475, "band_gap_with_spin_orbit_eV": 0.0, "states_at_fermi_level_with_spin_orbit_per_eV_per_atom": 0.3, "dimensions_of_bonding": 3, "is_polar": true, "nearest_neighbours_Å": {"In–S": 2.5, "Bi–S": 2.72}, "neighbours": {"Bi": "6 S at 2.72 to 2.99 Å", "In1": "4 S (2 at 2.50 and 2 at 2.55 Å) [InS₄ tetrahedron, angles 102 to 114°]", "In2": "6 S at 2.62 to 2.87 Å [InS₆ octahedron, angles 78 to 115°]", "S1 and S3": "2 In at 2.55 to 2.71 Å and 2 Bi at 2.72 to 2.99 Å", "S2": "2 In at 2.50 and 2.87 Å and 2 Bi at 2.76 and 2.86 Å", "S4": "3 In (1 at 2.64, 1 at 2.67 and 1 at 2.75 Å) and 1 Bi at 2.74 Å"}, "shortest_distances_of_other_pairs_Å": {"Bi–In": 3.78}, "lowest_mixture_of_other_formulas": [{"formula": "Bi3In4S10", "space_group": "P1", "share_of_atoms": 0.885, "formation_energy_eV_per_atom": -0.64, "structure_is_from": "the Materials Project"}, {"formula": "In2S3", "space_group": "I4_1/amd", "share_of_atoms": 0.104, "formation_energy_eV_per_atom": -0.772, "structure_is_from": "the Materials Project"}, {"formula": "Bi", "share_of_atoms": 0.01}], "energy_above_that_mixture_meV_per_atom": 124}, "structure": {"cell": {"a": 24.16, "b": 6.803, "c": 7.16}, "sites": [["Bi", "8b", 0.1072, 0.2453, 0], ["In", "4a", 0, 0.2123, 0.4784], ["In", "8b", 0.1978, 0.2471, 0.4298], ["S", "4a", 0, 0.1252, 0.8241], ["S", "8b", 0.0865, 0.3797, 0.3722], ["S", "8b", 0.1591, 0.0525, 0.7179], ["S", "8b", 0.2095, 0.3998, 0.0768]], "relaxed_in": "r²SCAN+rVV10", "before_relaxation": {"source": "a calculated one from the Alexandria database", "space_group": "Cmc2_1", "cell": {"a": 24.516, "b": 6.972, "c": 7.163}, "sites": [["Bi", "8b", 0.1082, 0.2502, 0], ["In", "4a", 0, 0.2069, 0.4864], ["In", "8b", 0.1964, 0.2485, 0.4326], ["S", "4a", 0, 0.1315, 0.8422], ["S", "8b", 0.0864, 0.3744, 0.3736], ["S", "8b", 0.1575, 0.0451, 0.7144], ["S", "8b", 0.2106, 0.3987, 0.0755]]}}, "notes_on_the_results": {"notes": ["DFT reaches this structure both by itself and after a learned potential has taken the relaxation's first steps. No distortion of lower symmetry was looked for, except any that an order of spins or orbitals brings, so the crystal may be unstable against one.", "Through its 6 S, Bi shares a face with 1 In, edges with 2 In, and corners with 5 Bi (Bi–S–Bi 120 to 125°) and 6 In. Through its 4 S, In1 shares corners with 8 Bi and 4 In (In–S–In 127 to 129°). Through its 6 S, In2 shares a face with 1 Bi, edges with 2 Bi, and corners with 2 Bi and 9 In (In–S–In 106 to 134°).", "No lower state came from starting with parallel or opposed spins.", "Its Fermi level lies about 0.8 eV above a gap of about 1.0 eV, with 2 electrons between them for every 24 atoms."], "on_the_method": {"known_error": "On compounds with a large volume per atom in our tests, it missed measured formation enthalpies by 0.06 eV per atom and volumes by 1.7% on average. Its competing phases and elements may have used any of our builds. Put on one zero, their energies agreed within 0.13 meV per atom in nine of ten, but about one magnetic run in fifty ended in another state."}}, "run_times": {"relaxation_and_ground_state": ["The learned potential PET-MAD, first guess at the structure, which DFT may not use (24 atoms): 14 s on 4 vCPUs (AMD EPYC).", "r²SCAN+rVV10 single point, 3 runs: from 11 s (24 atoms, 20 k-points, spin-polarised) to 28 s (24 atoms, 200 k-points) on 16 vCPUs (AMD EPYC), summing to 65 s.", "r²SCAN+rVV10 single point, 9 runs: from 24 s (24 atoms, 75 k-points, light settings) to 2.1 min (24 atoms, 75 k-points, spin-polarised, light settings) on 4 vCPUs, summing to 8.8 min.", "r²SCAN+rVV10 relaxation, 2 runs (24 atoms, 8 steps): 88 s (72 k-points) and 2.1 min (36 k-points) on 4 vCPUs.", "r²SCAN+rVV10 single point with band energies (24 atoms, 72 k-points, bands at 99 k-points): 44 s on 16 vCPUs (AMD EPYC).", "r²SCAN+rVV10 single point with density of states (24 atoms, 36 k-points, 288-point k-mesh for the density of states): 16 s on 16 vCPUs (AMD EPYC).", "r²SCAN+rVV10+SOC single point with density of states (24 atoms, 36 k-points, 288-point k-mesh for the density of states): 60 s on 16 vCPUs (AMD EPYC).", "Together these used 1.7 vCPU-hours."]}}